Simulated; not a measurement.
{"material": "ZrVSi on H-terminated diamond(001)", "family": "contacts to diamond", "design": {"semiconductor": "diamond", "face": "(001)", "contact": "ZrVSi", "termination": "H"}, "name": "ZrVSi on H-terminated diamond(001)", "semiconductor": "diamond", "semiconductor_face": "(001)", "contact": "ZrVSi", "contact_structure": "relaxed from COD 9008332", "contact_space_group": "P4/nmm", "spin": "none, so any magnetic order is left out", "terminating_element": "H", "segregated_element": null, "method": "Periodic cells of alternating semiconductor and contact, each with two interfaces and its own orientation of the contact, which takes the strain. The learned potential PET-MAD chose each cell's endings and arrangement. Our DFT code then relaxed all but the semiconductor's middle in r²SCAN (PAW, 480 eV). A barrier joins r²SCAN's Fermi level to the bulk's HSE06 band edges through the electrostatic potential in that middle, with spin–orbit coupling in the valence edge. It and the interface energy are means of the cell's two interfaces. The interface energy is against the bulk semiconductor and the strained contact, whose strain energy is the learned potential's, at the chemical potentials given, which are in the middle of any range that is left free, and against the pure element for any added atoms. That with no reservoir has each cell at the potentials that favour it least, of those that the two crystals allow. A relaxation has settled once its forces are under 0.12 eV/Å and the next step promises under 0.03 eV, or once they are under 0.35 eV/Å and two steps have gained under 0.03 eV.", "check_against_measurements": {"summary": "This method failed its comparison with measurements on such contacts. Against published hole barriers of 38 contacts on bare or terminated diamond, it was 0.62 eV off (root mean square), and 0.31 eV too high on average. The difference between two contacts or terminations was 0.66 eV off, which ties with the 0.67 eV of predicting none. Compounds and interface energies are unchecked. That comparison came before terminated faces were made to keep their order, and a rerun of most of those cases was no better. The calculated gap is 5.30 eV, against a measured 5.47 (as quoted by Baumann and Nemanich, Journal of Applied Physics 83, 2072, 1998). So these values are this method's, and aren't known to be a real contact's.", "properties": {}}, "notes": ["with one cell, the barrier is that of the arrangement found, and another search could give a different one", "every interface is clean and at 0 K; the search lets the outer 3 to 4 Å of each crystal mix, which for a reactive metal can take up most or all of the contact, as that may be only 11 Å thick", "the search is short and can miss the lowest arrangement, and the barriers have no image lowering or band bending", "the k-mesh is shifted to leave out the zone's centre, so states at a band's very edge aren't sampled; a negative barrier means that the Fermi level lies in the band, and its size is rough", "VASP supplied the band edges' small steps from the k-mesh to the true extrema, and the spin–orbit shift", "each face has one terminating atom for each of its outer atoms, and the search favoured arrangements that keep that layer on it under the contact"], "caution": "Some of these results are doubtful; see the notes after them.", "electron_barrier_eV": 4.94, "hole_barrier_eV": 0.35, "hse06_band_gap_eV": 5.3, "interface_energy_J_per_m2": 1.82, "interface_energy_with_no_reservoir_J_per_m2": 2.85, "values_are": "means over the cells", "cells_without_a_result": 0, "barrier_standard_error_eV": 0.14, "barrier_standard_error_is": "from the 0.14 eV by which such a contact's cells usually scatter", "chemical_potentials_against_the_elements_eV": {"C": 0.0, "Zr": -0.81, "V": -0.81, "Si": -0.81}, "cells": [{"contact_face": "(001)", "contact_strains_percent": [-3.2, -3.2], "area_angstrom2": 25.4, "formula": "C80H8Si8V4Zr8", "electron_barrier_eV": 4.94, "hole_barrier_eV": 0.35, "interface_energy_J_per_m2": 1.82, "k_mesh": [6, 6, 1], "largest_force_eV_per_angstrom": 0.278, "relaxation_settled": true, "thickest_mixed_layer_angstrom": 0.0, "contact_atoms": 20, "contact_atoms_over_3.6_angstrom_from_the_semiconductors": 20, "structure_from_the_learned_potential": {"lattice_angstrom": [[5.035, 0.0, 0.0], [0.0, 5.035, 0.0], [-1.385, 1.557, 35.741]], "species": ["Zr", "Zr", "Zr", "Zr", "Si", "Si", "H", "H", "H", "H", "C", "C", "C", "C", "C", "C", "C", "C", "C", "C", "C", "C", "C", "C", "C", "C", "C", "C", "C", "C", "C", "C", "C", "C", "C", "C", "C", "C", "C", "C", "C", "C", "C", "C", "C", "C", "C", "C", "C", "C", "C", "C", "C", "C", "C", "C", "C", "C", "C", "C", "C", "C", "C", "C", "C", "C", "C", "C", "C", "C", "C", "C", "C", "C", "C", "C", "C", "C", "C", "C", "C", "C", "C", "C", "C", "C", "C", "C", "C", "C", "H", "H", "H", "H", "Si", "Si", "Zr", "Zr", "Zr", "Zr", "Si", "Si", "V", "V", "V", "V", "Si", "Si"], "cartesian_positions_angstrom": [[0.417, 0.529, -15.646], [2.934, 3.047, -15.643], [0.419, 3.049, -13.535], [2.936, 0.531, -13.534], [0.417, 0.532, -12.843], [2.934, 3.049, -12.836], [3.799, 3.774, -9.83], [1.237, 1.254, -9.831], [1.241, 3.772, -9.828], [3.798, 1.253, -9.826], [4.228, 3.776, -8.827], [0.811, 1.257, -8.826], [0.809, 3.774, -8.826], [4.232, 1.256, -8.824], [1.166, 2.515, -8.016], [1.163, 5.034, -8.016], [3.873, 5.034, -8.016], [3.878, 2.516, -8.018], [2.517, 5.032, -7.208], [2.524, 2.516, -7.207], [5.036, 0.002, -7.026], [5.04, 2.516, -7.026], [2.52, 3.775, -6.281], [2.519, 1.256, -6.28], [5.036, 1.258, -6.175], [5.038, 3.776, -6.177], [3.764, 1.258, -5.337], [1.277, 3.776, -5.337], [1.272, 1.256, -5.337], [3.763, 3.773, -5.337], [3.764, -0.001, -4.451], [1.271, 5.033, -4.448], [1.275, 2.517, -4.451], [3.761, 2.515, -4.448], [2.518, 2.518, -3.561], [2.518, 0.0, -3.561], [0.0, 2.518, -3.561], [0.0, 0.0, -3.561], [2.518, 3.777, -2.67], [2.518, 1.259, -2.67], [0.0, 3.777, -2.67], [0.0, 1.259, -2.67], [3.777, 1.259, -1.78], [3.777, 3.777, -1.78], [1.259, 1.259, -1.78], [1.259, 3.777, -1.78], [3.777, 2.518, -0.89], [3.777, 5.036, -0.89], [1.259, 2.518, -0.89], [1.259, 5.036, -0.89], [0.0, 0.0, 0.0], [0.0, 2.518, 0.0], [2.518, 0.0, 0.0], [2.518, 2.518, 0.0], [0.0, 1.259, 0.89], [0.0, 3.777, 0.89], [2.518, 1.259, 0.89], [2.518, 3.777, 0.89], [1.259, 3.777, 1.78], [1.259, 1.259, 1.78], [3.777, 3.777, 1.78], [3.777, 1.259, 1.78], [1.259, 0.0, 2.67], [1.259, 2.518, 2.67], [3.777, 0.0, 2.67], [3.777, 2.518, 2.67], [2.518, 2.518, 3.561], [2.518, 0.0, 3.561], [5.036, 2.518, 3.561], [5.036, 0.0, 3.561], [2.508, 3.776, 4.45], [0.009, 1.258, 4.449], [2.508, 1.259, 4.449], [0.007, 3.777, 4.452], [3.776, 1.26, 5.294], [3.774, 3.776, 5.294], [1.258, 1.258, 5.39], [1.258, 3.776, 5.388], [3.776, 2.518, 6.142], [3.776, 0.001, 6.142], [1.262, 2.516, 6.316], [1.255, 0.001, 6.317], [4.94, 2.517, 7.13], [2.614, 2.516, 7.132], [2.61, 0.0, 7.13], [4.938, 0.002, 7.13], [4.582, 3.777, 7.937], [2.965, 3.778, 7.942], [2.967, 1.258, 7.945], [4.587, 1.258, 7.947], [2.536, 3.792, 8.947], [5.012, 3.781, 8.941], [2.536, 1.265, 8.946], [5.008, 1.263, 8.954], [1.546, 2.083, 12.016], [4.063, 4.601, 12.021], [1.547, 4.602, 12.706], [4.065, 2.084, 12.708], [1.549, 2.087, 14.819], [4.067, 4.605, 14.821], [1.549, 4.605, 15.646], [4.066, 2.087, 15.647], [2.806, 0.828, 17.457], [0.288, 3.346, 17.457], [0.288, 0.828, 17.458], [2.805, 3.346, 17.458], [1.549, 2.086, 19.271], [4.067, 4.604, 19.27]]}, "structure_relaxed_in_r2scan": {"lattice_angstrom": [[5.035, 0.0, 0.0], [0.0, 5.035, 0.0], [-1.4, 1.555, 35.855]], "species": ["Zr", "Zr", "Zr", "Zr", "Si", "Si", "H", "H", "H", "H", "C", "C", "C", "C", "C", "C", "C", "C", "C", "C", "C", "C", "C", "C", "C", "C", "C", "C", "C", "C", "C", "C", "C", "C", "C", "C", "C", "C", "C", "C", "C", "C", "C", "C", "C", "C", "C", "C", "C", "C", "C", "C", "C", "C", "C", "C", "C", "C", "C", "C", "C", "C", "C", "C", "C", "C", "C", "C", "C", "C", "C", "C", "C", "C", "C", "C", "C", "C", "C", "C", "C", "C", "C", "C", "C", "C", "C", "C", "C", "C", "H", "H", "H", "H", "Si", "Si", "Zr", "Zr", "Zr", "Zr", "Si", "Si", "V", "V", "V", "V", "Si", "Si"], "cartesian_positions_angstrom": [[0.438, 0.531, -15.745], [2.955, 3.049, -15.743], [0.439, 3.05, -13.632], [2.956, 0.532, -13.631], [0.438, 0.532, -12.944], [2.956, 3.05, -12.94], [3.8, 3.776, -9.836], [1.24, 1.26, -9.838], [1.239, 3.776, -9.841], [3.801, 1.26, -9.841], [4.226, 3.775, -8.829], [0.812, 1.257, -8.831], [0.813, 3.775, -8.834], [4.225, 1.258, -8.833], [1.169, 2.517, -8.022], [1.17, 5.034, -8.022], [3.868, 5.035, -8.021], [3.867, 2.515, -8.021], [2.519, 5.034, -7.214], [2.518, 2.517, -7.215], [5.037, -0.001, -7.029], [5.036, 2.518, -7.029], [2.519, 3.775, -6.286], [2.518, 1.258, -6.288], [5.035, 1.259, -6.179], [5.037, 3.777, -6.178], [3.763, 1.258, -5.341], [1.273, 3.776, -5.34], [1.272, 1.258, -5.342], [3.765, 3.775, -5.34], [3.762, -0.001, -4.451], [1.273, 5.035, -4.451], [1.272, 2.516, -4.451], [3.763, 2.517, -4.451], [2.518, 2.518, -3.561], [2.518, 0.0, -3.561], [0.0, 2.518, -3.561], [0.0, 0.0, -3.561], [2.518, 3.777, -2.67], [2.518, 1.259, -2.67], [0.0, 3.777, -2.67], [0.0, 1.259, -2.67], [3.777, 1.259, -1.78], [3.777, 3.777, -1.78], [1.259, 1.259, -1.78], [1.259, 3.777, -1.78], [3.777, 2.518, -0.89], [3.777, 5.036, -0.89], [1.259, 2.518, -0.89], [1.259, 5.036, -0.89], [0.0, 0.0, 0.0], [0.0, 2.518, 0.0], [2.518, 0.0, 0.0], [2.518, 2.518, 0.0], [0.0, 1.259, 0.89], [0.0, 3.777, 0.89], [2.518, 1.259, 0.89], [2.518, 3.777, 0.89], [1.259, 3.777, 1.78], [1.259, 1.259, 1.78], [3.777, 3.777, 1.78], [3.777, 1.259, 1.78], [1.259, 0.0, 2.67], [1.259, 2.518, 2.67], [3.777, 0.0, 2.67], [3.777, 2.518, 2.67], [2.518, 2.518, 3.561], [2.518, 0.0, 3.561], [5.036, 2.518, 3.561], [5.036, 0.0, 3.561], [2.509, 3.777, 4.45], [0.007, 1.259, 4.45], [2.508, 1.259, 4.45], [0.008, 3.777, 4.451], [3.775, 1.259, 5.291], [3.776, 3.777, 5.293], [1.258, 1.259, 5.392], [1.258, 3.777, 5.394], [3.777, 2.517, 6.141], [3.777, 0.001, 6.141], [1.256, 2.517, 6.323], [1.258, 0.001, 6.322], [4.944, 2.52, 7.134], [2.606, 2.518, 7.13], [2.607, 0.001, 7.131], [4.945, -0.002, 7.134], [4.592, 3.777, 7.95], [2.968, 3.777, 7.939], [2.964, 1.26, 7.942], [4.587, 1.259, 7.941], [2.544, 3.772, 8.947], [5.018, 3.775, 8.957], [2.539, 1.257, 8.949], [5.015, 1.258, 8.948], [1.554, 2.084, 12.046], [4.072, 4.602, 12.05], [1.555, 4.602, 12.735], [4.073, 2.084, 12.735], [1.556, 2.086, 14.849], [4.073, 4.604, 14.85], [1.556, 4.604, 15.675], [4.073, 2.086, 15.675], [2.814, 0.827, 17.479], [0.296, 3.345, 17.479], [0.296, 0.828, 17.479], [2.814, 3.345, 17.479], [1.556, 2.086, 19.285], [4.073, 4.604, 19.285]]}}], "notes_on_the_results": {"notes": ["at hole barriers under 0.59 eV the Fermi level is inside r²SCAN's own valence band, whose holes may hold the barrier up", "the search could add or remove atoms at the chemical potentials given, as if from a reservoir, and the interface energy includes what that gained; had the two crystals been their only source, with pure elements left over, the same cells would give 2.85 J/m², or less if those elements reacted in turn"]}, "run_times": ["structure search with the learned potential PET-MAD (108 atoms): 1,329 s on 16 vCPUs (AMD EPYC).", "r²SCAN relaxation in our DFT code (108 atoms): 167 s on 16 vCPUs (Intel Xeon).", "r²SCAN single point in our DFT code (108 atoms): 151 s on 16 vCPUs (AMD EPYC)."]}